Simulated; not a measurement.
{"formula": "IrAlSi", "space_group": "Amm2", "property": "relaxed structure and formation energy", "method": {"name": "r²SCAN", "program": "our DFT code", "known_error": "On alloys and other crystals with few anions or none in our tests, it missed measured formation enthalpies by 0.05 eV per atom and volumes by 1.5% on average. Its competing phases and elements may have used any of our builds. Put on one zero, their energies agreed within 0.13 meV per atom in nine of ten, but about one magnetic run in fifty ended in another state."}, "notes": ["A learned potential took the relaxation's first steps, and DFT finished it. No distortion of lower symmetry was looked for, except any that an order of spins or orbitals brings, so the crystal may be unstable against one.", "The values with spin–orbit coupling rest on a further run, with no atom moved. All the others leave it out. In our tests on six compounds, our DFT code and VASP differed by 0.01 eV per atom on average in the coupling's effect on the formation energy.", "The hull is built from a list of measured and predicted phases of these elements, in the same method. Most of those were relaxed by a learned potential and then loosely by DFT, which in a few left the potential's cell as it was.", "In our tests the cohesive energies of 22 transition metals missed by 0.4 eV per atom on average, and a compound carries its elements' errors in proportion.", "The states at the Fermi level are averaged over about 0.1 eV.", "A label such as Ir1 counts that element's sites, in the structure's order.", "The formation energy is relative to fcc Ir, fcc Al and diamond Si."], "structure": {"cell": {"a": 3.504, "b": 10.782, "c": 6.904}, "sites": [["Ir", "2a", 0, 0, 0], ["Ir", "4e", 0.5, 0.1485, 0.4969], ["Al", "2a", 0, 0, 0.3626], ["Al", "4d", 0, 0.1997, 0.8107], ["Si", "2b", 0.5, 0, 0.7563], ["Si", "4e", 0.5, 0.1431, 0.1303]], "relaxed_in": "r²SCAN", "before_relaxation": {"source": "a calculated one from the Alexandria database", "space_group": "Amm2", "cell": {"a": 3.516, "b": 10.852, "c": 6.965}, "sites": [["Ir", "2a", 0, 0, 0], ["Ir", "4e", 0.5, 0.1495, 0.4968], ["Al", "2a", 0, 0, 0.3632], ["Al", "4d", 0, 0.1993, 0.8077], ["Si", "2b", 0.5, 0, 0.7552], ["Si", "4e", 0.5, 0.1425, 0.1315]]}}, "values": {"formation_energy_eV_per_atom": -0.658, "energy_above_hull_meV_per_atom": 79, "cohesive_energy_eV_per_atom": 5.79, "band_gap_eV": 0.0, "states_at_fermi_level_per_eV_per_atom": 0.26, "unenhanced_sommerfeld_coefficient_mJ_per_K2_per_mol_of_atoms": 0.61, "density_g_per_cm3": 9.45, "volume_Å3_per_atom": 14.49, "magnetic_order": "none", "formation_energy_with_spin_orbit_eV_per_atom": -0.647, "band_gap_with_spin_orbit_eV": 0.0, "states_at_fermi_level_with_spin_orbit_per_eV_per_atom": 0.27, "dimensions_of_bonding": 3, "is_polar": true, "nearest_neighbours_Å": {"Ir–Si": 2.4, "Ir–Al": 2.5}, "neighbours": {"Ir1": "6 Si (2 at 2.43 and 4 at 2.50 Å) and 3 Al (1 at 2.50 and 2 at 2.52 Å)", "Ir2": "3 Si (1 at 2.40, 1 at 2.43 and 1 at 2.53 Å) and 6 Al (2 at 2.55, 2 at 2.72 and 2 at 2.84 Å)", "Al1": "5 Ir (1 at 2.50 and 4 at 2.55 Å) and 4 Si at 2.83 Å", "Al2": "5 Ir (1 at 2.52, 2 at 2.72 and 2 at 2.84 Å) and 6 Si (2 at 2.74, 2 at 2.80 and 2 at 2.88 Å)", "Si1": "4 Ir (2 at 2.40 and 2 at 2.43 Å) and 4 Al at 2.80 Å", "Si2": "4 Ir (1 at 2.43, 2 at 2.50 and 1 at 2.53 Å) and 6 Al (2 at 2.74, 2 at 2.83 and 2 at 2.88 Å)"}, "shortest_distances_of_other_pairs_Å": {"Si–Si": 3.01, "Ir–Ir": 3.2, "Al–Al": 3.26}, "lowest_mixture_of_other_formulas": [{"formula": "IrAl2", "space_group": "Cmcm", "share_of_atoms": 0.5, "formation_energy_eV_per_atom": -0.881, "structure_is_by_analogy": true}, {"formula": "Ir3Si5", "space_group": "P2_1/c", "share_of_atoms": 0.444, "formation_energy_eV_per_atom": -0.666, "structure_is_from": "the Materials Project"}, {"formula": "Si", "share_of_atoms": 0.056}], "energy_above_that_mixture_meV_per_atom": 79}, "notes_on_the_results": {"notes": ["Another structure of this formula, one built by analogy with a form of UIrSi, in space group Pmn2_1, lies 69 meV per atom below the crystal. That structure has a formation energy of −0.728 eV per atom and 14.3 Å³ per atom, and is listed with 12 atoms in its primitive cell. On its own mesh of k-points, that structure's gap is zero in r²SCAN.", "The relaxed crystal is itself among the listed phases, one from Alexandria.", "No lower state came from starting with parallel spins."]}, "run_times": {"relaxation_and_ground_state": ["The learned potential PET-MAD, first guess at the structure, which DFT may not use (9 atoms): 12 s on 4 vCPUs (Intel Xeon).", "Our DFT code, r²SCAN single point, 5 runs (9 atoms): from 10 s (80 k-points, spin-polarised) to 32 s (672 k-points) on 4 vCPUs (Intel Xeon), summing to 98 s.", "Our DFT code, r²SCAN relaxation, 2 runs (9 atoms): 6 s (324 k-points, 8 steps) and 10 s (672 k-points, 7 steps) on 16 vCPUs (AMD EPYC).", "Our DFT code, r²SCAN single point with band energies (9 atoms, 360 k-points, bands at 278 k-points): 6 s on 16 vCPUs (AMD EPYC).", "Our DFT code, r²SCAN single point with density of states (9 atoms, 150 k-points, 1,200-point k-mesh for the density of states): 10 s on 16 vCPUs (Intel Xeon).", "Our DFT code, r²SCAN+SOC single point with density of states (9 atoms, 150 k-points, 1,200-point k-mesh for the density of states): 17 s on 16 vCPUs (AMD EPYC).", "Together these used 20 vCPU-minutes."]}}